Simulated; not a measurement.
{"series": "Short-range repulsion between two atoms of one element", "what_changes": "the element", "about": "These values are gathered from the members' own records, and the series may have further members that aren't given here. A pair of members is compared in the methods that have both. The methods disagree on it if two put it in opposite orders, each by more than any stated margin, and it's otherwise too close to tell if one is within that margin. Signs are counted likewise. A percentage is null where the mean size is within the margin. Agreement between methods doesn't show that they're right.", "quantities": [{"quantity": "the closest approach at 10 eV, in Å", "methods_and_checks": [{"for": ["H", "He", "Li", "Be", "B", "N", "O", "F", "Ne", "Na", "Mg", "Al", "Si", "P", "S", "Cl", "Ar", "K", "Ca", "Sc", "Ti", "V", "Cr", "Mn", "Fe", "Co", "Ni", "Cu", "Zn", "Ga", "Ge", "As", "Se", "Br", "Kr", "Rb", "Sr", "Y", "Zr", "Nb", "Mo", "Ru", "Rh", "Pd", "Ag", "Cd", "In", "Sn", "Sb", "Te", "Xe", "Cs", "Ba", "La", "Lu", "Hf", "Ta", "W", "Re", "Os", "Ir", "Pt", "Au", "Hg", "Tl", "Bi"], "about": "All-electron calculations in PySCF, spin-unrestricted, with scalar relativity (spin-free X2C), Gaussian nuclei, density fitting and no spin–orbit coupling. The basis is Dyall's uncontracted all-electron triple-zeta one, to which we added even-tempered diffuse functions, and d and f functions in its gaps. It has no counterpoise correction. Of the functionals, r²SCAN is the main one, and only ωB97M-V has a term for dispersion. At each distance r²SCAN searched the spins and the numbers of filled σ, π, δ and φ orbitals, in the like double-zeta basis, with real orbitals and the symmetry C2v. It moved one electron at a time, tried the neighbouring distances' configurations and orbitals, and tried opposite spins on the two atoms. The other methods ranked up to twelve of its configurations within 2 eV of its lowest, in that basis. Its own lowest few and each of theirs were then run in the triple-zeta basis, where each method gives its lowest. They all start from r²SCAN's orbitals, so they can miss a state that it puts higher or lacks, as where Hartree–Fock would part the two spins further, or slide into another of the same symmetry. No solution's stability was tested, so one may be a saddle point, and too high. For each free atom, up to eight within 2 eV were run in every method. A d-block atom was also run from every high-spin filling of its s and d orbitals, and of their hybrids. Under about 100 eV, Hartree–Fock then made a like search of its own for the pair, and gives the lower of its two results. MP2 and CCSD(T) weren't run on that search's states. The turning point of a head-on collision with that energy in the centre-of-mass frame, by interpolating each method's energies. MP2 and CCSD(T) freeze the inner shells of heavy pairs. Hartree–Fock has no correlation, so it's also tallied apart. Pairs of noble gases missed our check against 26 curves of 14 pairs, which were fitted to the scattering of fast beams between 1954 and 1974, and mostly come from one review (Leonas, Sov. Phys. Usp. 15, 266 (1973)). At the middles of those curves, from 0.4 to 78 eV, r²SCAN's closest approach is off by a mean 5.4% (the mark was 5%, the signed mean is +3.7% and the worst 13%), CCSD(T)'s by 5.4% and the ZBL formula's by 9.7%. In its changes between pairs, of a mean 0.61 Å, r²SCAN is off by 21% (the mark was a third), with the right sign in 219 of the 222 over 0.1 Å. Other pairs are unchecked."}, {"for": ["Tc"], "about": "All-electron calculations in PySCF, spin-unrestricted, with scalar relativity (spin-free X2C), Gaussian nuclei, density fitting and no spin–orbit coupling. The basis is Dyall's uncontracted all-electron triple-zeta one, to which we added even-tempered diffuse functions, and d and f functions in its gaps. It has no counterpoise correction. Of the functionals, r²SCAN is the main one, and only ωB97M-V has a term for dispersion. At each distance r²SCAN searched the spins and the numbers of filled σ, π, δ and φ orbitals, in the like double-zeta basis, with real orbitals and the symmetry C2v. It moved one electron at a time, tried the neighbouring distances' configurations and orbitals, and tried opposite spins on the two atoms. The other methods ranked up to twelve of its configurations within 2 eV of its lowest, in that basis. Its own lowest few and each of theirs were then run in the triple-zeta basis, where each method gives its lowest. They all start from r²SCAN's orbitals, so they can miss a state that it puts higher or lacks, as where Hartree–Fock would part the two spins further, or slide into another of the same symmetry. No solution's stability was tested, so one may be a saddle point, and too high. For each free atom, up to eight within 2 eV were run in every method. A d-block atom was also run from every high-spin filling of its s and d orbitals, and of their hybrids. Under about 100 eV, Hartree–Fock then made a like search of its own for the pair, and gives the lower of its two results. MP2 and CCSD(T) weren't run on that search's states. Since r²SCAN doesn't keep Tc's d⁵s², every method, with MP2 and CCSD(T), was also run under about 15 eV from the free atoms' Hartree–Fock orbitals, with Tc in that state and any spins opposed, and gives its lowest result. The turning point of a head-on collision with that energy in the centre-of-mass frame, by interpolating each method's energies. MP2 and CCSD(T) freeze the inner shells of heavy pairs. Hartree–Fock has no correlation, so it's also tallied apart. Pairs of noble gases missed our check against 26 curves of 14 pairs, which were fitted to the scattering of fast beams between 1954 and 1974, and mostly come from one review (Leonas, Sov. Phys. Usp. 15, 266 (1973)). At the middles of those curves, from 0.4 to 78 eV, r²SCAN's closest approach is off by a mean 5.4% (the mark was 5%, the signed mean is +3.7% and the worst 13%), CCSD(T)'s by 5.4% and the ZBL formula's by 9.7%. In its changes between pairs, of a mean 0.61 Å, r²SCAN is off by 21% (the mark was a third), with the right sign in 219 of the 222 over 0.1 Å. Other pairs are unchecked."}], "members": [{"member": "H", "r²SCAN": 0.285, "LDA": 0.288, "PBE0": 0.287, "ωB97M-V": 0.284, "Hartree–Fock": 0.293, "MP2": 0.287, "CCSD(T)": 0.285}, {"member": "He", "r²SCAN": 0.765, "LDA": 0.751, "PBE0": 0.762, "ωB97M-V": 0.764, "Hartree–Fock": 0.776, "MP2": 0.768, "CCSD(T)": 0.768}, {"member": "Li", "r²SCAN": 0.854, "LDA": 0.843, "PBE0": 0.855, "ωB97M-V": 0.854, "Hartree–Fock": 0.864, "MP2": 0.857, "CCSD(T)": 0.842}, {"member": "Be", "r²SCAN": 1.045, "LDA": 1.037, "PBE0": 1.054, "ωB97M-V": 1.069, "Hartree–Fock": 1.068, "MP2": 1.065, "CCSD(T)": 1.077}, {"member": "B", "r²SCAN": 0.954, "LDA": 0.936, "PBE0": 0.956, "ωB97M-V": 0.957, "Hartree–Fock": 0.97, "MP2": 0.957, "CCSD(T)": 0.968}, {"member": "N", "r²SCAN": 0.763, "LDA": 0.752, "PBE0": 0.762, "ωB97M-V": 0.761, "Hartree–Fock": 0.785, "MP2": 0.763, "CCSD(T)": 0.766}, {"member": "O", "r²SCAN": 0.827, "LDA": 0.811, "PBE0": 0.826, "ωB97M-V": 0.828, "Hartree–Fock": 0.852, "MP2": 0.828, "CCSD(T)": 0.832}, {"member": "F", "r²SCAN": 0.939, "LDA": 0.914, "PBE0": 0.935, "ωB97M-V": 0.938, "Hartree–Fock": 0.964, "MP2": 0.935, "CCSD(T)": 0.94}, {"member": "Ne", "r²SCAN": 1.289, "LDA": 1.275, "PBE0": 1.288, "ωB97M-V": 1.289, "Hartree–Fock": 1.295, "MP2": 1.289, "CCSD(T)": 1.289}, {"member": "Na", "r²SCAN": 1.268, "LDA": 1.249, "PBE0": 1.267, "ωB97M-V": 1.264, "Hartree–Fock": 1.29, "MP2": 1.268, "CCSD(T)": 1.263}, {"member": "Mg", "r²SCAN": 1.479, "LDA": 1.474, "PBE0": 1.491, "ωB97M-V": 1.517, "Hartree–Fock": 1.511, "MP2": 1.5, "CCSD(T)": 1.503}, {"member": "Al", "r²SCAN": 1.461, "LDA": 1.443, "PBE0": 1.466, "ωB97M-V": 1.472, "Hartree–Fock": 1.503, "MP2": 1.467, "CCSD(T)": 1.469}, {"member": "Si", "r²SCAN": 1.377, "LDA": 1.353, "PBE0": 1.379, "ωB97M-V": 1.377, "Hartree–Fock": 1.43, "MP2": 1.373, "CCSD(T)": 1.379}, {"member": "P", "r²SCAN": 1.332, "LDA": 1.311, "PBE0": 1.33, "ωB97M-V": 1.324, "Hartree–Fock": 1.369, "MP2": 1.331, "CCSD(T)": 1.333}, {"member": "S", "r²SCAN": 1.325, "LDA": 1.308, "PBE0": 1.325, "ωB97M-V": 1.326, "Hartree–Fock": 1.356, "MP2": 1.326, "CCSD(T)": 1.33}, {"member": "Cl", "r²SCAN": 1.368, "LDA": 1.347, "PBE0": 1.367, "ωB97M-V": 1.37, "Hartree–Fock": 1.403, "MP2": 1.367, "CCSD(T)": 1.372}, {"member": "Ar", "r²SCAN": 1.746, "LDA": 1.713, "PBE0": 1.742, "ωB97M-V": 1.751, "Hartree–Fock": 1.788, "MP2": 1.749, "CCSD(T)": 1.754}, {"member": "K", "r²SCAN": 1.709, "LDA": 1.671, "PBE0": 1.707, "ωB97M-V": 1.708, "Hartree–Fock": 1.772, "MP2": 1.714, "CCSD(T)": 1.716}, {"member": "Ca", "r²SCAN": 1.65, "LDA": 1.618, "PBE0": 1.671, "ωB97M-V": 1.698, "Hartree–Fock": 1.796, "MP2": 1.726, "CCSD(T)": 1.728}, {"member": "Sc", "r²SCAN": 1.459, "LDA": 1.418, "PBE0": 1.471, "ωB97M-V": 1.487, "Hartree–Fock": 1.602, "MP2": 1.471, "CCSD(T)": 1.501}, {"member": "Ti", "r²SCAN": 1.329, "LDA": 1.281, "PBE0": 1.333, "ωB97M-V": 1.347, "Hartree–Fock": 1.519, "MP2": 1.296, "CCSD(T)": 1.349}, {"member": "V", "r²SCAN": 1.247, "LDA": 1.202, "PBE0": 1.255, "ωB97M-V": 1.258, "Hartree–Fock": 1.463, "MP2": 1.174, "CCSD(T)": 1.25}, {"member": "Cr", "r²SCAN": 1.231, "LDA": 1.183, "PBE0": 1.248, "ωB97M-V": 1.244, "Hartree–Fock": 1.46, "MP2": 1.137, "CCSD(T)": 1.223}, {"member": "Mn", "r²SCAN": 1.271, "LDA": 1.214, "PBE0": 1.305, "ωB97M-V": 1.322, "Hartree–Fock": 1.62, "MP2": 1.16, "CCSD(T)": 1.304}, {"member": "Fe", "r²SCAN": 1.292, "LDA": 1.229, "PBE0": 1.32, "ωB97M-V": 1.336, "Hartree–Fock": 1.572, "MP2": 1.186, "CCSD(T)": 1.312}, {"member": "Co", "r²SCAN": 1.325, "LDA": 1.274, "PBE0": 1.353, "ωB97M-V": 1.37, "Hartree–Fock": 1.54, "MP2": 1.251, "CCSD(T)": 1.351}, {"member": "Ni", "r²SCAN": 1.361, "LDA": 1.327, "PBE0": 1.376, "ωB97M-V": 1.386, "Hartree–Fock": 1.543, "MP2": 1.329, "CCSD(T)": 1.374}, {"member": "Cu", "r²SCAN": 1.411, "LDA": 1.395, "PBE0": 1.425, "ωB97M-V": 1.427, "Hartree–Fock": 1.474, "MP2": 1.42, "CCSD(T)": 1.42}, {"member": "Zn", "r²SCAN": 1.522, "LDA": 1.507, "PBE0": 1.535, "ωB97M-V": 1.541, "Hartree–Fock": 1.557, "MP2": 1.528, "CCSD(T)": 1.534}, {"member": "Ga", "r²SCAN": 1.49, "LDA": 1.474, "PBE0": 1.502, "ωB97M-V": 1.508, "Hartree–Fock": 1.54, "MP2": 1.493, "CCSD(T)": 1.501}, {"member": "Ge", "r²SCAN": 1.467, "LDA": 1.443, "PBE0": 1.475, "ωB97M-V": 1.479, "Hartree–Fock": 1.534, "MP2": 1.463, "CCSD(T)": 1.472}, {"member": "As", "r²SCAN": 1.479, "LDA": 1.453, "PBE0": 1.481, "ωB97M-V": 1.479, "Hartree–Fock": 1.531, "MP2": 1.478, "CCSD(T)": 1.483}, {"member": "Se", "r²SCAN": 1.522, "LDA": 1.501, "PBE0": 1.524, "ωB97M-V": 1.528, "Hartree–Fock": 1.562, "MP2": 1.521, "CCSD(T)": 1.528}, {"member": "Br", "r²SCAN": 1.592, "LDA": 1.57, "PBE0": 1.591, "ωB97M-V": 1.596, "Hartree–Fock": 1.627, "MP2": 1.587, "CCSD(T)": 1.596}, {"member": "Kr", "r²SCAN": 1.946, "LDA": 1.911, "PBE0": 1.941, "ωB97M-V": 1.95, "Hartree–Fock": 1.989, "MP2": 1.947, "CCSD(T)": 1.955}, {"member": "Rb", "r²SCAN": 1.924, "LDA": 1.884, "PBE0": 1.918, "ωB97M-V": 1.919, "Hartree–Fock": 1.987, "MP2": 1.928, "CCSD(T)": 1.932}, {"member": "Sr", "r²SCAN": 1.91, "LDA": 1.886, "PBE0": 1.922, "ωB97M-V": 1.953, "Hartree–Fock": 2.022, "MP2": 1.964, "CCSD(T)": 1.974}, {"member": "Y", "r²SCAN": 1.726, "LDA": 1.691, "PBE0": 1.726, "ωB97M-V": 1.743, "Hartree–Fock": 1.815, "MP2": 1.73, "CCSD(T)": 1.754}, {"member": "Zr", "r²SCAN": 1.585, "LDA": 1.545, "PBE0": 1.577, "ωB97M-V": 1.588, "Hartree–Fock": 1.674, "MP2": 1.563, "CCSD(T)": 1.595}, {"member": "Nb", "r²SCAN": 1.494, "LDA": 1.456, "PBE0": 1.49, "ωB97M-V": 1.489, "Hartree–Fock": 1.603, "MP2": 1.45, "CCSD(T)": 1.483}, {"member": "Mo", "r²SCAN": 1.474, "LDA": 1.431, "PBE0": 1.472, "ωB97M-V": 1.469, "Hartree–Fock": 1.604, "MP2": 1.43, "CCSD(T)": 1.462}, {"member": "Tc", "r²SCAN": 1.47, "LDA": 1.432, "PBE0": 1.468, "ωB97M-V": 1.475, "Hartree–Fock": 1.622, "MP2": 1.433, "CCSD(T)": 1.476}, {"member": "Ru", "r²SCAN": 1.491, "LDA": 1.449, "PBE0": 1.491, "ωB97M-V": 1.49, "Hartree–Fock": 1.623, "MP2": 1.451, "CCSD(T)": 1.484}, {"member": "Rh", "r²SCAN": 1.552, "LDA": 1.513, "PBE0": 1.558, "ωB97M-V": 1.561, "Hartree–Fock": 1.686, "MP2": 1.519, "CCSD(T)": 1.552}, {"member": "Pd", "r²SCAN": 1.642, "LDA": 1.622, "PBE0": 1.659, "ωB97M-V": 1.681, "Hartree–Fock": 1.719, "MP2": 1.642, "CCSD(T)": 1.654}, {"member": "Ag", "r²SCAN": 1.703, "LDA": 1.681, "PBE0": 1.712, "ωB97M-V": 1.716, "Hartree–Fock": 1.758, "MP2": 1.694, "CCSD(T)": 1.706}, {"member": "Cd", "r²SCAN": 1.793, "LDA": 1.773, "PBE0": 1.801, "ωB97M-V": 1.806, "Hartree–Fock": 1.831, "MP2": 1.787, "CCSD(T)": 1.8}, {"member": "In", "r²SCAN": 1.758, "LDA": 1.738, "PBE0": 1.767, "ωB97M-V": 1.773, "Hartree–Fock": 1.805, "MP2": 1.753, "CCSD(T)": 1.766}, {"member": "Sn", "r²SCAN": 1.745, "LDA": 1.713, "PBE0": 1.748, "ωB97M-V": 1.753, "Hartree–Fock": 1.811, "MP2": 1.731, "CCSD(T)": 1.745}, {"member": "Sb", "r²SCAN": 1.77, "LDA": 1.733, "PBE0": 1.767, "ωB97M-V": 1.766, "Hartree–Fock": 1.828, "MP2": 1.764, "CCSD(T)": 1.77}, {"member": "Te", "r²SCAN": 1.812, "LDA": 1.784, "PBE0": 1.81, "ωB97M-V": 1.816, "Hartree–Fock": 1.855, "MP2": 1.806, "CCSD(T)": 1.817}, {"member": "Xe", "r²SCAN": 2.208, "LDA": 2.168, "PBE0": 2.2, "ωB97M-V": 2.211, "Hartree–Fock": 2.259, "MP2": 2.205, "CCSD(T)": 2.218}, {"member": "Cs", "r²SCAN": 2.169, "LDA": 2.125, "PBE0": 2.162, "ωB97M-V": 2.165, "Hartree–Fock": 2.249, "MP2": 2.178, "CCSD(T)": 2.184}, {"member": "Ba", "r²SCAN": 2.066, "LDA": 2.045, "PBE0": 2.075, "ωB97M-V": 2.102, "Hartree–Fock": 2.179, "MP2": 2.115, "CCSD(T)": 2.124}, {"member": "La", "r²SCAN": 1.866, "LDA": 1.829, "PBE0": 1.871, "ωB97M-V": 1.878, "Hartree–Fock": 1.987, "MP2": 1.896, "CCSD(T)": 1.917}, {"member": "Lu", "r²SCAN": 1.717, "LDA": 1.689, "PBE0": 1.74, "ωB97M-V": 1.754, "Hartree–Fock": 1.82, "MP2": 1.7, "CCSD(T)": 1.749}, {"member": "Hf", "r²SCAN": 1.638, "LDA": 1.607, "PBE0": 1.647, "ωB97M-V": 1.664, "Hartree–Fock": 1.734}, {"member": "Ta", "r²SCAN": 1.569, "LDA": 1.537, "PBE0": 1.575, "ωB97M-V": 1.593, "Hartree–Fock": 1.666}, {"member": "W", "r²SCAN": 1.544, "LDA": 1.505, "PBE0": 1.546, "ωB97M-V": 1.547, "Hartree–Fock": 1.667}, {"member": "Re", "r²SCAN": 1.563, "LDA": 1.53, "PBE0": 1.573, "ωB97M-V": 1.589, "Hartree–Fock": 1.73, "MP2": 1.546, "CCSD(T)": 1.585}, {"member": "Os", "r²SCAN": 1.572, "LDA": 1.539, "PBE0": 1.577, "ωB97M-V": 1.589, "Hartree–Fock": 1.701, "MP2": 1.555, "CCSD(T)": 1.587}, {"member": "Ir", "r²SCAN": 1.608, "LDA": 1.569, "PBE0": 1.613, "ωB97M-V": 1.621, "Hartree–Fock": 1.727, "MP2": 1.587, "CCSD(T)": 1.617}, {"member": "Pt", "r²SCAN": 1.671, "LDA": 1.649, "PBE0": 1.685, "ωB97M-V": 1.695, "Hartree–Fock": 1.756, "MP2": 1.672, "CCSD(T)": 1.688}, {"member": "Au", "r²SCAN": 1.761, "LDA": 1.741, "PBE0": 1.773, "ωB97M-V": 1.78, "Hartree–Fock": 1.825, "MP2": 1.758, "CCSD(T)": 1.774}, {"member": "Hg", "r²SCAN": 1.886, "LDA": 1.865, "PBE0": 1.892, "ωB97M-V": 1.896, "Hartree–Fock": 1.923, "MP2": 1.882, "CCSD(T)": 1.895}, {"member": "Tl", "r²SCAN": 1.858, "LDA": 1.836, "PBE0": 1.864, "ωB97M-V": 1.869, "Hartree–Fock": 1.899, "MP2": 1.851, "CCSD(T)": 1.864}, {"member": "Bi", "r²SCAN": 1.883, "LDA": 1.843, "PBE0": 1.877, "ωB97M-V": 1.876, "Hartree–Fock": 1.944, "MP2": 1.872, "CCSD(T)": 1.88}], "agreement": {"margin": 0.005, "all methods but Hartree–Fock": {"on_each_member's_sign": {"agree": 67, "disagree": 0}, "on_each_pair's_order": {"agree": 2116, "disagree": 52, "too_close_to_tell": 43}}, "all methods": {"on_each_member's_sign": {"agree": 67, "disagree": 0}, "on_each_pair's_order": {"agree": 2011, "disagree": 161, "too_close_to_tell": 39}}, "LDA against r²SCAN": {"on_each_member's_sign": {"agree": 67, "disagree": 0}, "on_each_pair's_order": {"agree": 2167, "disagree": 9, "too_close_to_tell": 35}, "mean_difference": -0.0287, "mean_absolute_difference_as_percent_of_the_mean_size": 1.9, "mean_absolute_difference_in_changes_between_members_as_percent_of_their_mean_size": 3.8}, "PBE0 against r²SCAN": {"on_each_member's_sign": {"agree": 67, "disagree": 0}, "on_each_pair's_order": {"agree": 2165, "disagree": 5, "too_close_to_tell": 41}, "mean_difference": 0.00527, "mean_absolute_difference_as_percent_of_the_mean_size": 0.5, "mean_absolute_difference_in_changes_between_members_as_percent_of_their_mean_size": 2.6}, "ωB97M-V against r²SCAN": {"on_each_member's_sign": {"agree": 67, "disagree": 0}, "on_each_pair's_order": {"agree": 2149, "disagree": 19, "too_close_to_tell": 43}, "mean_difference": 0.0124, "mean_absolute_difference_as_percent_of_the_mean_size": 0.9, "mean_absolute_difference_in_changes_between_members_as_percent_of_their_mean_size": 4.4}, "MP2 against r²SCAN": {"on_each_member's_sign": {"agree": 64, "disagree": 0}, "on_each_pair's_order": {"agree": 1955, "disagree": 31, "too_close_to_tell": 30}, "mean_difference": -0.00913, "mean_absolute_difference_as_percent_of_the_mean_size": 1.3, "mean_absolute_difference_in_changes_between_members_as_percent_of_their_mean_size": 8.0}, "CCSD(T) against r²SCAN": {"on_each_member's_sign": {"agree": 64, "disagree": 0}, "on_each_pair's_order": {"agree": 1959, "disagree": 20, "too_close_to_tell": 37}, "mean_difference": 0.0119, "mean_absolute_difference_as_percent_of_the_mean_size": 0.9, "mean_absolute_difference_in_changes_between_members_as_percent_of_their_mean_size": 4.4}, "Hartree–Fock against r²SCAN": {"on_each_member's_sign": {"agree": 67, "disagree": 0}, "on_each_pair's_order": {"agree": 2048, "disagree": 115, "too_close_to_tell": 48}, "mean_difference": 0.0854, "mean_absolute_difference_as_percent_of_the_mean_size": 5.7, "mean_absolute_difference_in_changes_between_members_as_percent_of_their_mean_size": 18.8}}}, {"quantity": "the closest approach at 100 eV, in Å", "methods_and_checks": [{"for": ["H", "He", "Li", "Be", "B", "N", "O", "F", "Ne", "Na", "Mg", "Al", "Si", "P", "S", "Cl", "Ar", "K", "Ca", "Sc", "Ti", "V", "Cr", "Mn", "Fe", "Co", "Ni", "Cu", "Zn", "Ga", "Ge", "As", "Se", "Br", "Kr", "Rb", "Sr", "Y", "Zr", "Nb", "Mo", "Ru", "Rh", "Pd", "Ag", "Cd", "In", "Sn", "Sb", "Te", "Xe", "Cs", "Ba", "La", "Lu", "Hf", "Ta", "W", "Re", "Os", "Ir", "Pt", "Au", "Hg", "Tl", "Bi"], "about": "All-electron calculations in PySCF, spin-unrestricted, with scalar relativity (spin-free X2C), Gaussian nuclei, density fitting and no spin–orbit coupling. The basis is Dyall's uncontracted all-electron triple-zeta one, to which we added even-tempered diffuse functions, and d and f functions in its gaps. It has no counterpoise correction. Of the functionals, r²SCAN is the main one, and only ωB97M-V has a term for dispersion. At each distance r²SCAN searched the spins and the numbers of filled σ, π, δ and φ orbitals, in the like double-zeta basis, with real orbitals and the symmetry C2v. It moved one electron at a time, tried the neighbouring distances' configurations and orbitals, and tried opposite spins on the two atoms. The other methods ranked up to twelve of its configurations within 2 eV of its lowest, in that basis. Its own lowest few and each of theirs were then run in the triple-zeta basis, where each method gives its lowest. They all start from r²SCAN's orbitals, so they can miss a state that it puts higher or lacks, as where Hartree–Fock would part the two spins further, or slide into another of the same symmetry. No solution's stability was tested, so one may be a saddle point, and too high. For each free atom, up to eight within 2 eV were run in every method. A d-block atom was also run from every high-spin filling of its s and d orbitals, and of their hybrids. Under about 100 eV, Hartree–Fock then made a like search of its own for the pair, and gives the lower of its two results. MP2 and CCSD(T) weren't run on that search's states. The turning point of a head-on collision with that energy in the centre-of-mass frame, by interpolating each method's energies. MP2 and CCSD(T) freeze the inner shells of heavy pairs. Hartree–Fock has no correlation, so it's also tallied apart. Pairs of noble gases missed our check against 26 curves of 14 pairs, which were fitted to the scattering of fast beams between 1954 and 1974, and mostly come from one review (Leonas, Sov. Phys. Usp. 15, 266 (1973)). At the middles of those curves, from 0.4 to 78 eV, r²SCAN's closest approach is off by a mean 5.4% (the mark was 5%, the signed mean is +3.7% and the worst 13%), CCSD(T)'s by 5.4% and the ZBL formula's by 9.7%. In its changes between pairs, of a mean 0.61 Å, r²SCAN is off by 21% (the mark was a third), with the right sign in 219 of the 222 over 0.1 Å. Other pairs are unchecked."}, {"for": ["Tc"], "about": "All-electron calculations in PySCF, spin-unrestricted, with scalar relativity (spin-free X2C), Gaussian nuclei, density fitting and no spin–orbit coupling. The basis is Dyall's uncontracted all-electron triple-zeta one, to which we added even-tempered diffuse functions, and d and f functions in its gaps. It has no counterpoise correction. Of the functionals, r²SCAN is the main one, and only ωB97M-V has a term for dispersion. At each distance r²SCAN searched the spins and the numbers of filled σ, π, δ and φ orbitals, in the like double-zeta basis, with real orbitals and the symmetry C2v. It moved one electron at a time, tried the neighbouring distances' configurations and orbitals, and tried opposite spins on the two atoms. The other methods ranked up to twelve of its configurations within 2 eV of its lowest, in that basis. Its own lowest few and each of theirs were then run in the triple-zeta basis, where each method gives its lowest. They all start from r²SCAN's orbitals, so they can miss a state that it puts higher or lacks, as where Hartree–Fock would part the two spins further, or slide into another of the same symmetry. No solution's stability was tested, so one may be a saddle point, and too high. For each free atom, up to eight within 2 eV were run in every method. A d-block atom was also run from every high-spin filling of its s and d orbitals, and of their hybrids. Under about 100 eV, Hartree–Fock then made a like search of its own for the pair, and gives the lower of its two results. MP2 and CCSD(T) weren't run on that search's states. Since r²SCAN doesn't keep Tc's d⁵s², every method, with MP2 and CCSD(T), was also run under about 15 eV from the free atoms' Hartree–Fock orbitals, with Tc in that state and any spins opposed, and gives its lowest result. The turning point of a head-on collision with that energy in the centre-of-mass frame, by interpolating each method's energies. MP2 and CCSD(T) freeze the inner shells of heavy pairs. Hartree–Fock has no correlation, so it's also tallied apart. Pairs of noble gases missed our check against 26 curves of 14 pairs, which were fitted to the scattering of fast beams between 1954 and 1974, and mostly come from one review (Leonas, Sov. Phys. Usp. 15, 266 (1973)). At the middles of those curves, from 0.4 to 78 eV, r²SCAN's closest approach is off by a mean 5.4% (the mark was 5%, the signed mean is +3.7% and the worst 13%), CCSD(T)'s by 5.4% and the ZBL formula's by 9.7%. In its changes between pairs, of a mean 0.61 Å, r²SCAN is off by 21% (the mark was a third), with the right sign in 219 of the 222 over 0.1 Å. Other pairs are unchecked."}], "members": [{"member": "H", "r²SCAN": 0.096, "LDA": 0.097, "PBE0": 0.097, "ωB97M-V": 0.096, "Hartree–Fock": 0.097, "MP2": 0.097, "CCSD(T)": 0.096}, {"member": "He", "r²SCAN": 0.232, "LDA": 0.232, "PBE0": 0.232, "ωB97M-V": 0.232, "Hartree–Fock": 0.231, "MP2": 0.232, "CCSD(T)": 0.232}, {"member": "Li", "r²SCAN": 0.366, "LDA": 0.364, "PBE0": 0.366, "ωB97M-V": 0.365, "Hartree–Fock": 0.369, "MP2": 0.367, "CCSD(T)": 0.366}, {"member": "Be", "r²SCAN": 0.429, "LDA": 0.427, "PBE0": 0.429, "ωB97M-V": 0.43, "Hartree–Fock": 0.431, "MP2": 0.43, "CCSD(T)": 0.431}, {"member": "B", "r²SCAN": 0.466, "LDA": 0.461, "PBE0": 0.466, "ωB97M-V": 0.466, "Hartree–Fock": 0.471, "MP2": 0.467, "CCSD(T)": 0.468}, {"member": "N", "r²SCAN": 0.543, "LDA": 0.54, "PBE0": 0.543, "ωB97M-V": 0.543, "Hartree–Fock": 0.548, "MP2": 0.543, "CCSD(T)": 0.544}, {"member": "O", "r²SCAN": 0.568, "LDA": 0.565, "PBE0": 0.568, "ωB97M-V": 0.568, "Hartree–Fock": 0.571, "MP2": 0.568, "CCSD(T)": 0.569}, {"member": "F", "r²SCAN": 0.614, "LDA": 0.609, "PBE0": 0.613, "ωB97M-V": 0.614, "Hartree–Fock": 0.616, "MP2": 0.614, "CCSD(T)": 0.614}, {"member": "Ne", "r²SCAN": 0.69, "LDA": 0.684, "PBE0": 0.688, "ωB97M-V": 0.689, "Hartree–Fock": 0.689, "MP2": 0.69, "CCSD(T)": 0.69}, {"member": "Na", "r²SCAN": 0.782, "LDA": 0.776, "PBE0": 0.782, "ωB97M-V": 0.782, "Hartree–Fock": 0.788, "MP2": 0.783, "CCSD(T)": 0.783}, {"member": "Mg", "r²SCAN": 0.796, "LDA": 0.793, "PBE0": 0.796, "ωB97M-V": 0.798, "Hartree–Fock": 0.798, "MP2": 0.796, "CCSD(T)": 0.797}, {"member": "Al", "r²SCAN": 0.811, "LDA": 0.808, "PBE0": 0.812, "ωB97M-V": 0.813, "Hartree–Fock": 0.816, "MP2": 0.812, "CCSD(T)": 0.812}, {"member": "Si", "r²SCAN": 0.834, "LDA": 0.828, "PBE0": 0.834, "ωB97M-V": 0.834, "Hartree–Fock": 0.841, "MP2": 0.833, "CCSD(T)": 0.834}, {"member": "P", "r²SCAN": 0.879, "LDA": 0.872, "PBE0": 0.878, "ωB97M-V": 0.877, "Hartree–Fock": 0.886, "MP2": 0.878, "CCSD(T)": 0.879}, {"member": "S", "r²SCAN": 0.918, "LDA": 0.912, "PBE0": 0.918, "ωB97M-V": 0.919, "Hartree–Fock": 0.926, "MP2": 0.918, "CCSD(T)": 0.919}, {"member": "Cl", "r²SCAN": 0.946, "LDA": 0.939, "PBE0": 0.945, "ωB97M-V": 0.946, "Hartree–Fock": 0.954, "MP2": 0.945, "CCSD(T)": 0.946}, {"member": "Ar", "r²SCAN": 0.986, "LDA": 0.979, "PBE0": 0.986, "ωB97M-V": 0.988, "Hartree–Fock": 0.997, "MP2": 0.987, "CCSD(T)": 0.988}, {"member": "K", "r²SCAN": 0.989, "LDA": 0.98, "PBE0": 0.99, "ωB97M-V": 0.992, "Hartree–Fock": 1.006, "MP2": 0.992, "CCSD(T)": 0.994}, {"member": "Ca", "r²SCAN": 0.973, "LDA": 0.964, "PBE0": 0.975, "ωB97M-V": 0.979, "Hartree–Fock": 0.996, "MP2": 0.978, "CCSD(T)": 0.982}, {"member": "Sc", "r²SCAN": 0.939, "LDA": 0.93, "PBE0": 0.94, "ωB97M-V": 0.943, "Hartree–Fock": 0.96, "MP2": 0.941, "CCSD(T)": 0.946}, {"member": "Ti", "r²SCAN": 0.909, "LDA": 0.9, "PBE0": 0.909, "ωB97M-V": 0.912, "Hartree–Fock": 0.929, "MP2": 0.906, "CCSD(T)": 0.914}, {"member": "V", "r²SCAN": 0.878, "LDA": 0.87, "PBE0": 0.878, "ωB97M-V": 0.879, "Hartree–Fock": 0.896, "MP2": 0.871, "CCSD(T)": 0.879}, {"member": "Cr", "r²SCAN": 0.871, "LDA": 0.863, "PBE0": 0.871, "ωB97M-V": 0.871, "Hartree–Fock": 0.887, "MP2": 0.864, "CCSD(T)": 0.871}, {"member": "Mn", "r²SCAN": 0.885, "LDA": 0.878, "PBE0": 0.887, "ωB97M-V": 0.889, "Hartree–Fock": 0.908, "MP2": 0.879, "CCSD(T)": 0.889}, {"member": "Fe", "r²SCAN": 0.897, "LDA": 0.891, "PBE0": 0.899, "ωB97M-V": 0.9, "Hartree–Fock": 0.916, "MP2": 0.892, "CCSD(T)": 0.9}, {"member": "Co", "r²SCAN": 0.914, "LDA": 0.908, "PBE0": 0.916, "ωB97M-V": 0.918, "Hartree–Fock": 0.932, "MP2": 0.91, "CCSD(T)": 0.917}, {"member": "Ni", "r²SCAN": 0.944, "LDA": 0.94, "PBE0": 0.946, "ωB97M-V": 0.947, "Hartree–Fock": 0.957, "MP2": 0.944, "CCSD(T)": 0.946}, {"member": "Cu", "r²SCAN": 0.973, "LDA": 0.972, "PBE0": 0.975, "ωB97M-V": 0.976, "Hartree–Fock": 0.977, "MP2": 0.978, "CCSD(T)": 0.976}, {"member": "Zn", "r²SCAN": 1.003, "LDA": 1.001, "PBE0": 1.005, "ωB97M-V": 1.007, "Hartree–Fock": 1.007, "MP2": 1.005, "CCSD(T)": 1.005}, {"member": "Ga", "r²SCAN": 1.004, "LDA": 1.001, "PBE0": 1.005, "ωB97M-V": 1.006, "Hartree–Fock": 1.007, "MP2": 1.003, "CCSD(T)": 1.004}, {"member": "Ge", "r²SCAN": 1.004, "LDA": 1.0, "PBE0": 1.005, "ωB97M-V": 1.006, "Hartree–Fock": 1.01, "MP2": 1.003, "CCSD(T)": 1.004}, {"member": "As", "r²SCAN": 1.031, "LDA": 1.025, "PBE0": 1.032, "ωB97M-V": 1.032, "Hartree–Fock": 1.039, "MP2": 1.03, "CCSD(T)": 1.031}, {"member": "Se", "r²SCAN": 1.065, "LDA": 1.059, "PBE0": 1.066, "ωB97M-V": 1.067, "Hartree–Fock": 1.073, "MP2": 1.064, "CCSD(T)": 1.066}, {"member": "Br", "r²SCAN": 1.105, "LDA": 1.098, "PBE0": 1.105, "ωB97M-V": 1.106, "Hartree–Fock": 1.113, "MP2": 1.103, "CCSD(T)": 1.105}, {"member": "Kr", "r²SCAN": 1.171, "LDA": 1.163, "PBE0": 1.171, "ωB97M-V": 1.173, "Hartree–Fock": 1.181, "MP2": 1.17, "CCSD(T)": 1.172}, {"member": "Rb", "r²SCAN": 1.196, "LDA": 1.188, "PBE0": 1.197, "ωB97M-V": 1.2, "Hartree–Fock": 1.212, "MP2": 1.202, "CCSD(T)": 1.203}, {"member": "Sr", "r²SCAN": 1.199, "LDA": 1.192, "PBE0": 1.2, "ωB97M-V": 1.204, "Hartree–Fock": 1.216, "MP2": 1.205, "CCSD(T)": 1.208}, {"member": "Y", "r²SCAN": 1.175, "LDA": 1.168, "PBE0": 1.175, "ωB97M-V": 1.178, "Hartree–Fock": 1.19, "MP2": 1.177, "CCSD(T)": 1.181}, {"member": "Zr", "r²SCAN": 1.147, "LDA": 1.139, "PBE0": 1.146, "ωB97M-V": 1.148, "Hartree–Fock": 1.161, "MP2": 1.145, "CCSD(T)": 1.151}, {"member": "Nb", "r²SCAN": 1.117, "LDA": 1.109, "PBE0": 1.116, "ωB97M-V": 1.116, "Hartree–Fock": 1.131, "MP2": 1.113, "CCSD(T)": 1.117}, {"member": "Mo", "r²SCAN": 1.108, "LDA": 1.1, "PBE0": 1.107, "ωB97M-V": 1.106, "Hartree–Fock": 1.12, "MP2": 1.105, "CCSD(T)": 1.108}, {"member": "Tc", "r²SCAN": 1.109, "LDA": 1.102, "PBE0": 1.108, "ωB97M-V": 1.109, "Hartree–Fock": 1.121, "MP2": 1.106, "CCSD(T)": 1.111}, {"member": "Ru", "r²SCAN": 1.116, "LDA": 1.109, "PBE0": 1.116, "ωB97M-V": 1.116, "Hartree–Fock": 1.126, "MP2": 1.113, "CCSD(T)": 1.116}, {"member": "Rh", "r²SCAN": 1.131, "LDA": 1.124, "PBE0": 1.13, "ωB97M-V": 1.131, "Hartree–Fock": 1.138, "MP2": 1.127, "CCSD(T)": 1.13}, {"member": "Pd", "r²SCAN": 1.168, "LDA": 1.164, "PBE0": 1.169, "ωB97M-V": 1.172, "Hartree–Fock": 1.172, "MP2": 1.169, "CCSD(T)": 1.17}, {"member": "Ag", "r²SCAN": 1.207, "LDA": 1.201, "PBE0": 1.208, "ωB97M-V": 1.209, "Hartree–Fock": 1.216, "MP2": 1.206, "CCSD(T)": 1.208}, {"member": "Cd", "r²SCAN": 1.235, "LDA": 1.23, "PBE0": 1.236, "ωB97M-V": 1.238, "Hartree–Fock": 1.244, "MP2": 1.235, "CCSD(T)": 1.237}, {"member": "In", "r²SCAN": 1.236, "LDA": 1.23, "PBE0": 1.236, "ωB97M-V": 1.238, "Hartree–Fock": 1.244, "MP2": 1.235, "CCSD(T)": 1.238}, {"member": "Sn", "r²SCAN": 1.233, "LDA": 1.226, "PBE0": 1.233, "ωB97M-V": 1.234, "Hartree–Fock": 1.243, "MP2": 1.232, "CCSD(T)": 1.234}, {"member": "Sb", "r²SCAN": 1.253, "LDA": 1.244, "PBE0": 1.252, "ωB97M-V": 1.253, "Hartree–Fock": 1.263, "MP2": 1.251, "CCSD(T)": 1.253}, {"member": "Te", "r²SCAN": 1.278, "LDA": 1.27, "PBE0": 1.277, "ωB97M-V": 1.279, "Hartree–Fock": 1.287, "MP2": 1.276, "CCSD(T)": 1.279}, {"member": "Xe", "r²SCAN": 1.377, "LDA": 1.367, "PBE0": 1.375, "ωB97M-V": 1.379, "Hartree–Fock": 1.389, "MP2": 1.377, "CCSD(T)": 1.38}, {"member": "Cs", "r²SCAN": 1.392, "LDA": 1.382, "PBE0": 1.392, "ωB97M-V": 1.396, "Hartree–Fock": 1.414, "MP2": 1.403, "CCSD(T)": 1.404}, {"member": "Ba", "r²SCAN": 1.376, "LDA": 1.368, "PBE0": 1.38, "ωB97M-V": 1.385, "Hartree–Fock": 1.407, "MP2": 1.395, "CCSD(T)": 1.398}, {"member": "La", "r²SCAN": 1.326, "LDA": 1.313, "PBE0": 1.33, "ωB97M-V": 1.332, "Hartree–Fock": 1.369, "MP2": 1.345, "CCSD(T)": 1.35}, {"member": "Lu", "r²SCAN": 1.191, "LDA": 1.186, "PBE0": 1.195, "ωB97M-V": 1.197, "Hartree–Fock": 1.208, "MP2": 1.184, "CCSD(T)": 1.194}, {"member": "Hf", "r²SCAN": 1.189, "LDA": 1.183, "PBE0": 1.191, "ωB97M-V": 1.194, "Hartree–Fock": 1.205}, {"member": "Ta", "r²SCAN": 1.18, "LDA": 1.174, "PBE0": 1.181, "ωB97M-V": 1.183, "Hartree–Fock": 1.194}, {"member": "W", "r²SCAN": 1.184, "LDA": 1.176, "PBE0": 1.184, "ωB97M-V": 1.184, "Hartree–Fock": 1.196}, {"member": "Re", "r²SCAN": 1.196, "LDA": 1.19, "PBE0": 1.197, "ωB97M-V": 1.198, "Hartree–Fock": 1.209, "CCSD(T)": 1.201}, {"member": "Os", "r²SCAN": 1.207, "LDA": 1.201, "PBE0": 1.207, "ωB97M-V": 1.209, "Hartree–Fock": 1.217, "MP2": 1.208, "CCSD(T)": 1.211}, {"member": "Ir", "r²SCAN": 1.222, "LDA": 1.215, "PBE0": 1.221, "ωB97M-V": 1.222, "Hartree–Fock": 1.231, "MP2": 1.221, "CCSD(T)": 1.223}, {"member": "Pt", "r²SCAN": 1.251, "LDA": 1.245, "PBE0": 1.252, "ωB97M-V": 1.253, "Hartree–Fock": 1.26, "MP2": 1.252, "CCSD(T)": 1.254}, {"member": "Au", "r²SCAN": 1.292, "LDA": 1.286, "PBE0": 1.294, "ωB97M-V": 1.295, "Hartree–Fock": 1.303, "MP2": 1.294, "CCSD(T)": 1.296}, {"member": "Hg", "r²SCAN": 1.328, "LDA": 1.323, "PBE0": 1.329, "ωB97M-V": 1.33, "Hartree–Fock": 1.336, "MP2": 1.329, "CCSD(T)": 1.332}, {"member": "Tl", "r²SCAN": 1.336, "LDA": 1.329, "PBE0": 1.336, "ωB97M-V": 1.337, "Hartree–Fock": 1.344, "MP2": 1.336, "CCSD(T)": 1.338}, {"member": "Bi", "r²SCAN": 1.358, "LDA": 1.348, "PBE0": 1.356, "ωB97M-V": 1.357, "Hartree–Fock": 1.368, "MP2": 1.356, "CCSD(T)": 1.358}], "agreement": {"margin": 0.005, "all methods but Hartree–Fock": {"on_each_member's_sign": {"agree": 67, "disagree": 0}, "on_each_pair's_order": {"agree": 2167, "disagree": 3, "too_close_to_tell": 41}}, "all methods": {"on_each_member's_sign": {"agree": 67, "disagree": 0}, "on_each_pair's_order": {"agree": 2160, "disagree": 6, "too_close_to_tell": 45}}, "LDA against r²SCAN": {"on_each_member's_sign": {"agree": 67, "disagree": 0}, "on_each_pair's_order": {"agree": 2177, "disagree": 0, "too_close_to_tell": 34}, "mean_difference": -0.00616, "mean_absolute_difference_as_percent_of_the_mean_size": 0.6, "mean_absolute_difference_in_changes_between_members_as_percent_of_their_mean_size": 0.9}, "PBE0 against r²SCAN": {"on_each_member's_sign": {"agree": 67, "disagree": 0}, "on_each_pair's_order": {"agree": 2177, "disagree": 0, "too_close_to_tell": 34}, "mean_difference": 0.000448, "mean_absolute_difference_as_percent_of_the_mean_size": 0.1, "mean_absolute_difference_in_changes_between_members_as_percent_of_their_mean_size": 0.5}, "ωB97M-V against r²SCAN": {"on_each_member's_sign": {"agree": 67, "disagree": 0}, "on_each_pair's_order": {"agree": 2174, "disagree": 0, "too_close_to_tell": 37}, "mean_difference": 0.00181, "mean_absolute_difference_as_percent_of_the_mean_size": 0.2, "mean_absolute_difference_in_changes_between_members_as_percent_of_their_mean_size": 0.8}, "CCSD(T) against r²SCAN": {"on_each_member's_sign": {"agree": 64, "disagree": 0}, "on_each_pair's_order": {"agree": 1981, "disagree": 1, "too_close_to_tell": 34}, "mean_difference": 0.00283, "mean_absolute_difference_as_percent_of_the_mean_size": 0.3, "mean_absolute_difference_in_changes_between_members_as_percent_of_their_mean_size": 1.2}, "MP2 against r²SCAN": {"on_each_member's_sign": {"agree": 63, "disagree": 0}, "on_each_pair's_order": {"agree": 1922, "disagree": 1, "too_close_to_tell": 30}, "mean_difference": 0.000238, "mean_absolute_difference_as_percent_of_the_mean_size": 0.3, "mean_absolute_difference_in_changes_between_members_as_percent_of_their_mean_size": 1.4}, "Hartree–Fock against r²SCAN": {"on_each_member's_sign": {"agree": 67, "disagree": 0}, "on_each_pair's_order": {"agree": 2164, "disagree": 2, "too_close_to_tell": 45}, "mean_difference": 0.0109, "mean_absolute_difference_as_percent_of_the_mean_size": 1.1, "mean_absolute_difference_in_changes_between_members_as_percent_of_their_mean_size": 2.6}}}, {"quantity": "the closest approach at 100 eV less the ZBL formula's, in % of that", "methods_and_checks": [{"for": ["H", "He", "Li", "Be", "B", "N", "O", "F", "Ne", "Na", "Mg", "Al", "Si", "P", "S", "Cl", "Ar", "K", "Ca", "Sc", "Ti", "V", "Cr", "Mn", "Fe", "Co", "Ni", "Cu", "Zn", "Ga", "Ge", "As", "Se", "Br", "Kr", "Rb", "Sr", "Y", "Zr", "Nb", "Mo", "Ru", "Rh", "Pd", "Ag", "Cd", "In", "Sn", "Sb", "Te", "Xe", "Cs", "Ba", "La", "Lu", "Hf", "Ta", "W", "Re", "Os", "Ir", "Pt", "Au", "Hg", "Tl", "Bi"], "about": "All-electron calculations in PySCF, spin-unrestricted, with scalar relativity (spin-free X2C), Gaussian nuclei, density fitting and no spin–orbit coupling. The basis is Dyall's uncontracted all-electron triple-zeta one, to which we added even-tempered diffuse functions, and d and f functions in its gaps. It has no counterpoise correction. Of the functionals, r²SCAN is the main one, and only ωB97M-V has a term for dispersion. At each distance r²SCAN searched the spins and the numbers of filled σ, π, δ and φ orbitals, in the like double-zeta basis, with real orbitals and the symmetry C2v. It moved one electron at a time, tried the neighbouring distances' configurations and orbitals, and tried opposite spins on the two atoms. The other methods ranked up to twelve of its configurations within 2 eV of its lowest, in that basis. Its own lowest few and each of theirs were then run in the triple-zeta basis, where each method gives its lowest. They all start from r²SCAN's orbitals, so they can miss a state that it puts higher or lacks, as where Hartree–Fock would part the two spins further, or slide into another of the same symmetry. No solution's stability was tested, so one may be a saddle point, and too high. For each free atom, up to eight within 2 eV were run in every method. A d-block atom was also run from every high-spin filling of its s and d orbitals, and of their hybrids. Under about 100 eV, Hartree–Fock then made a like search of its own for the pair, and gives the lower of its two results. MP2 and CCSD(T) weren't run on that search's states. The turning point of a head-on collision with that energy in the centre-of-mass frame, by interpolating each method's energies. MP2 and CCSD(T) freeze the inner shells of heavy pairs. Hartree–Fock has no correlation, so it's also tallied apart. Pairs of noble gases missed our check against 26 curves of 14 pairs, which were fitted to the scattering of fast beams between 1954 and 1974, and mostly come from one review (Leonas, Sov. Phys. Usp. 15, 266 (1973)). At the middles of those curves, from 0.4 to 78 eV, r²SCAN's closest approach is off by a mean 5.4% (the mark was 5%, the signed mean is +3.7% and the worst 13%), CCSD(T)'s by 5.4% and the ZBL formula's by 9.7%. In its changes between pairs, of a mean 0.61 Å, r²SCAN is off by 21% (the mark was a third), with the right sign in 219 of the 222 over 0.1 Å. Other pairs are unchecked."}, {"for": ["Tc"], "about": "All-electron calculations in PySCF, spin-unrestricted, with scalar relativity (spin-free X2C), Gaussian nuclei, density fitting and no spin–orbit coupling. The basis is Dyall's uncontracted all-electron triple-zeta one, to which we added even-tempered diffuse functions, and d and f functions in its gaps. It has no counterpoise correction. Of the functionals, r²SCAN is the main one, and only ωB97M-V has a term for dispersion. At each distance r²SCAN searched the spins and the numbers of filled σ, π, δ and φ orbitals, in the like double-zeta basis, with real orbitals and the symmetry C2v. It moved one electron at a time, tried the neighbouring distances' configurations and orbitals, and tried opposite spins on the two atoms. The other methods ranked up to twelve of its configurations within 2 eV of its lowest, in that basis. Its own lowest few and each of theirs were then run in the triple-zeta basis, where each method gives its lowest. They all start from r²SCAN's orbitals, so they can miss a state that it puts higher or lacks, as where Hartree–Fock would part the two spins further, or slide into another of the same symmetry. No solution's stability was tested, so one may be a saddle point, and too high. For each free atom, up to eight within 2 eV were run in every method. A d-block atom was also run from every high-spin filling of its s and d orbitals, and of their hybrids. Under about 100 eV, Hartree–Fock then made a like search of its own for the pair, and gives the lower of its two results. MP2 and CCSD(T) weren't run on that search's states. Since r²SCAN doesn't keep Tc's d⁵s², every method, with MP2 and CCSD(T), was also run under about 15 eV from the free atoms' Hartree–Fock orbitals, with Tc in that state and any spins opposed, and gives its lowest result. The turning point of a head-on collision with that energy in the centre-of-mass frame, by interpolating each method's energies. MP2 and CCSD(T) freeze the inner shells of heavy pairs. Hartree–Fock has no correlation, so it's also tallied apart. Pairs of noble gases missed our check against 26 curves of 14 pairs, which were fitted to the scattering of fast beams between 1954 and 1974, and mostly come from one review (Leonas, Sov. Phys. Usp. 15, 266 (1973)). At the middles of those curves, from 0.4 to 78 eV, r²SCAN's closest approach is off by a mean 5.4% (the mark was 5%, the signed mean is +3.7% and the worst 13%), CCSD(T)'s by 5.4% and the ZBL formula's by 9.7%. In its changes between pairs, of a mean 0.61 Å, r²SCAN is off by 21% (the mark was a third), with the right sign in 219 of the 222 over 0.1 Å. Other pairs are unchecked."}], "members": [{"member": "H", "r²SCAN": 1.2, "LDA": 1.7, "PBE0": 1.4, "ωB97M-V": 1.1, "Hartree–Fock": 2.0, "MP2": 1.4, "CCSD(T)": 1.3}, {"member": "He", "r²SCAN": 4.4, "LDA": 4.4, "PBE0": 4.2, "ωB97M-V": 4.3, "Hartree–Fock": 3.9, "MP2": 4.4, "CCSD(T)": 4.4}, {"member": "Li", "r²SCAN": 12.5, "LDA": 11.7, "PBE0": 12.4, "ωB97M-V": 12.1, "Hartree–Fock": 13.5, "MP2": 12.7, "CCSD(T)": 12.4}, {"member": "Be", "r²SCAN": 5.0, "LDA": 4.5, "PBE0": 5.1, "ωB97M-V": 5.2, "Hartree–Fock": 5.6, "MP2": 5.3, "CCSD(T)": 5.5}, {"member": "B", "r²SCAN": -2.4, "LDA": -3.3, "PBE0": -2.3, "ωB97M-V": -2.3, "Hartree–Fock": -1.3, "MP2": -2.2, "CCSD(T)": -2.0}, {"member": "N", "r²SCAN": -7.4, "LDA": -8.0, "PBE0": -7.5, "ωB97M-V": -7.5, "Hartree–Fock": -6.6, "MP2": -7.4, "CCSD(T)": -7.3}, {"member": "O", "r²SCAN": -10.1, "LDA": -10.7, "PBE0": -10.2, "ωB97M-V": -10.1, "Hartree–Fock": -9.7, "MP2": -10.1, "CCSD(T)": -10.0}, {"member": "F", "r²SCAN": -8.8, "LDA": -9.5, "PBE0": -8.9, "ωB97M-V": -8.8, "Hartree–Fock": -8.4, "MP2": -8.8, "CCSD(T)": -8.7}, {"member": "Ne", "r²SCAN": -2.8, "LDA": -3.5, "PBE0": -3.0, "ωB97M-V": -2.9, "Hartree–Fock": -2.9, "MP2": -2.7, "CCSD(T)": -2.8}, {"member": "Na", "r²SCAN": 5.3, "LDA": 4.5, "PBE0": 5.2, "ωB97M-V": 5.2, "Hartree–Fock": 6.1, "MP2": 5.5, "CCSD(T)": 5.4}, {"member": "Mg", "r²SCAN": 2.9, "LDA": 2.6, "PBE0": 2.9, "ωB97M-V": 3.1, "Hartree–Fock": 3.2, "MP2": 3.0, "CCSD(T)": 3.0}, {"member": "Al", "r²SCAN": 1.2, "LDA": 0.8, "PBE0": 1.3, "ωB97M-V": 1.4, "Hartree–Fock": 1.7, "MP2": 1.3, "CCSD(T)": 1.3}, {"member": "Si", "r²SCAN": 0.7, "LDA": 0.1, "PBE0": 0.8, "ωB97M-V": 0.7, "Hartree–Fock": 1.6, "MP2": 0.6, "CCSD(T)": 0.7}, {"member": "P", "r²SCAN": 3.1, "LDA": 2.4, "PBE0": 3.1, "ωB97M-V": 3.0, "Hartree–Fock": 4.1, "MP2": 3.1, "CCSD(T)": 3.1}, {"member": "S", "r²SCAN": 5.0, "LDA": 4.3, "PBE0": 5.0, "ωB97M-V": 5.1, "Hartree–Fock": 6.0, "MP2": 5.0, "CCSD(T)": 5.1}, {"member": "Cl", "r²SCAN": 5.6, "LDA": 4.9, "PBE0": 5.5, "ωB97M-V": 5.7, "Hartree–Fock": 6.6, "MP2": 5.5, "CCSD(T)": 5.7}, {"member": "Ar", "r²SCAN": 7.8, "LDA": 7.0, "PBE0": 7.7, "ωB97M-V": 8.0, "Hartree–Fock": 8.9, "MP2": 7.9, "CCSD(T)": 7.9}, {"member": "K", "r²SCAN": 5.9, "LDA": 4.9, "PBE0": 6.0, "ωB97M-V": 6.2, "Hartree–Fock": 7.7, "MP2": 6.2, "CCSD(T)": 6.4}, {"member": "Ca", "r²SCAN": 2.2, "LDA": 1.3, "PBE0": 2.5, "ωB97M-V": 2.9, "Hartree–Fock": 4.6, "MP2": 2.8, "CCSD(T)": 3.2}, {"member": "Sc", "r²SCAN": -3.0, "LDA": -3.9, "PBE0": -2.9, "ωB97M-V": -2.6, "Hartree–Fock": -0.9, "MP2": -2.8, "CCSD(T)": -2.2}, {"member": "Ti", "r²SCAN": -7.6, "LDA": -8.6, "PBE0": -7.6, "ωB97M-V": -7.3, "Hartree–Fock": -5.6, "MP2": -7.9, "CCSD(T)": -7.1}, {"member": "V", "r²SCAN": -12.1, "LDA": -12.9, "PBE0": -12.1, "ωB97M-V": -12.1, "Hartree–Fock": -10.3, "MP2": -12.8, "CCSD(T)": -12.0}, {"member": "Cr", "r²SCAN": -14.1, "LDA": -14.8, "PBE0": -14.1, "ωB97M-V": -14.1, "Hartree–Fock": -12.5, "MP2": -14.7, "CCSD(T)": -14.1}, {"member": "Mn", "r²SCAN": -13.8, "LDA": -14.5, "PBE0": -13.7, "ωB97M-V": -13.5, "Hartree–Fock": -11.6, "MP2": -14.4, "CCSD(T)": -13.4}, {"member": "Fe", "r²SCAN": -13.7, "LDA": -14.4, "PBE0": -13.6, "ωB97M-V": -13.4, "Hartree–Fock": -11.9, "MP2": -14.2, "CCSD(T)": -13.4}, {"member": "Co", "r²SCAN": -13.1, "LDA": -13.7, "PBE0": -13.0, "ωB97M-V": -12.8, "Hartree–Fock": -11.4, "MP2": -13.6, "CCSD(T)": -12.9}, {"member": "Ni", "r²SCAN": -11.3, "LDA": -11.6, "PBE0": -11.1, "ωB97M-V": -11.0, "Hartree–Fock": -10.0, "MP2": -11.3, "CCSD(T)": -11.1}, {"member": "Cu", "r²SCAN": -9.5, "LDA": -9.7, "PBE0": -9.3, "ωB97M-V": -9.3, "Hartree–Fock": -9.2, "MP2": -9.1, "CCSD(T)": -9.3}, {"member": "Zn", "r²SCAN": -7.7, "LDA": -7.9, "PBE0": -7.5, "ωB97M-V": -7.4, "Hartree–Fock": -7.3, "MP2": -7.6, "CCSD(T)": -7.5}, {"member": "Ga", "r²SCAN": -8.5, "LDA": -8.8, "PBE0": -8.4, "ωB97M-V": -8.3, "Hartree–Fock": -8.2, "MP2": -8.6, "CCSD(T)": -8.5}, {"member": "Ge", "r²SCAN": -9.4, "LDA": -9.7, "PBE0": -9.2, "ωB97M-V": -9.2, "Hartree–Fock": -8.8, "MP2": -9.5, "CCSD(T)": -9.3}, {"member": "As", "r²SCAN": -7.7, "LDA": -8.2, "PBE0": -7.7, "ωB97M-V": -7.6, "Hartree–Fock": -7.0, "MP2": -7.8, "CCSD(T)": -7.7}, {"member": "Se", "r²SCAN": -5.5, "LDA": -6.0, "PBE0": -5.4, "ωB97M-V": -5.3, "Hartree–Fock": -4.8, "MP2": -5.6, "CCSD(T)": -5.4}, {"member": "Br", "r²SCAN": -2.8, "LDA": -3.3, "PBE0": -2.8, "ωB97M-V": -2.6, "Hartree–Fock": -2.0, "MP2": -2.9, "CCSD(T)": -2.7}, {"member": "Kr", "r²SCAN": 2.3, "LDA": 1.6, "PBE0": 2.2, "ωB97M-V": 2.4, "Hartree–Fock": 3.1, "MP2": 2.2, "CCSD(T)": 2.4}, {"member": "Rb", "r²SCAN": 3.7, "LDA": 3.0, "PBE0": 3.7, "ωB97M-V": 4.0, "Hartree–Fock": 5.1, "MP2": 4.2, "CCSD(T)": 4.3}, {"member": "Sr", "r²SCAN": 3.2, "LDA": 2.6, "PBE0": 3.3, "ωB97M-V": 3.7, "Hartree–Fock": 4.7, "MP2": 3.7, "CCSD(T)": 3.9}, {"member": "Y", "r²SCAN": 0.5, "LDA": -0.2, "PBE0": 0.4, "ωB97M-V": 0.7, "Hartree–Fock": 1.7, "MP2": 0.6, "CCSD(T)": 1.0}, {"member": "Zr", "r²SCAN": -2.6, "LDA": -3.3, "PBE0": -2.7, "ωB97M-V": -2.5, "Hartree–Fock": -1.4, "MP2": -2.8, "CCSD(T)": -2.3}, {"member": "Nb", "r²SCAN": -5.8, "LDA": -6.4, "PBE0": -5.9, "ωB97M-V": -5.9, "Hartree–Fock": -4.6, "MP2": -6.1, "CCSD(T)": -5.8}, {"member": "Mo", "r²SCAN": -7.1, "LDA": -7.8, "PBE0": -7.2, "ωB97M-V": -7.3, "Hartree–Fock": -6.1, "MP2": -7.4, "CCSD(T)": -7.2}, {"member": "Tc", "r²SCAN": -7.6, "LDA": -8.2, "PBE0": -7.7, "ωB97M-V": -7.6, "Hartree–Fock": -6.6, "MP2": -7.8, "CCSD(T)": -7.5}, {"member": "Ru", "r²SCAN": -7.5, "LDA": -8.1, "PBE0": -7.6, "ωB97M-V": -7.6, "Hartree–Fock": -6.8, "MP2": -7.8, "CCSD(T)": -7.5}, {"member": "Rh", "r²SCAN": -6.9, "LDA": -7.4, "PBE0": -6.9, "ωB97M-V": -6.9, "Hartree–Fock": -6.2, "MP2": -7.2, "CCSD(T)": -6.9}, {"member": "Pd", "r²SCAN": -4.3, "LDA": -4.6, "PBE0": -4.2, "ωB97M-V": -4.0, "Hartree–Fock": -4.0, "MP2": -4.3, "CCSD(T)": -4.2}, {"member": "Ag", "r²SCAN": -1.7, "LDA": -2.1, "PBE0": -1.6, "ωB97M-V": -1.5, "Hartree–Fock": -0.9, "MP2": -1.7, "CCSD(T)": -1.5}, {"member": "Cd", "r²SCAN": 0.1, "LDA": -0.3, "PBE0": 0.2, "ωB97M-V": 0.3, "Hartree–Fock": 0.8, "MP2": 0.1, "CCSD(T)": 0.3}, {"member": "In", "r²SCAN": -0.3, "LDA": -0.8, "PBE0": -0.3, "ωB97M-V": -0.2, "Hartree–Fock": 0.3, "MP2": -0.4, "CCSD(T)": -0.2}, {"member": "Sn", "r²SCAN": -1.0, "LDA": -1.6, "PBE0": -1.0, "ωB97M-V": -0.9, "Hartree–Fock": -0.3, "MP2": -1.2, "CCSD(T)": -1.0}, {"member": "Sb", "r²SCAN": 0.1, "LDA": -0.6, "PBE0": 0.0, "ωB97M-V": 0.1, "Hartree–Fock": 0.9, "MP2": -0.1, "CCSD(T)": 0.1}, {"member": "Te", "r²SCAN": 1.6, "LDA": 1.0, "PBE0": 1.5, "ωB97M-V": 1.7, "Hartree–Fock": 2.4, "MP2": 1.5, "CCSD(T)": 1.7}, {"member": "Xe", "r²SCAN": 8.5, "LDA": 7.7, "PBE0": 8.4, "ωB97M-V": 8.7, "Hartree–Fock": 9.5, "MP2": 8.6, "CCSD(T)": 8.8}, {"member": "Cs", "r²SCAN": 9.3, "LDA": 8.4, "PBE0": 9.2, "ωB97M-V": 9.5, "Hartree–Fock": 10.9, "MP2": 10.1, "CCSD(T)": 10.2}, {"member": "Ba", "r²SCAN": 7.6, "LDA": 6.9, "PBE0": 7.9, "ωB97M-V": 8.3, "Hartree–Fock": 9.9, "MP2": 9.1, "CCSD(T)": 9.2}, {"member": "La", "r²SCAN": 3.2, "LDA": 2.2, "PBE0": 3.5, "ωB97M-V": 3.7, "Hartree–Fock": 6.6, "MP2": 4.7, "CCSD(T)": 5.1}, {"member": "Lu", "r²SCAN": -11.7, "LDA": -12.0, "PBE0": -11.4, "ωB97M-V": -11.2, "Hartree–Fock": -10.4, "MP2": -12.2, "CCSD(T)": -11.4}, {"member": "Hf", "r²SCAN": -12.1, "LDA": -12.5, "PBE0": -11.9, "ωB97M-V": -11.7, "Hartree–Fock": -10.9}, {"member": "Ta", "r²SCAN": -13.0, "LDA": -13.5, "PBE0": -12.9, "ωB97M-V": -12.8, "Hartree–Fock": -11.9}, {"member": "W", "r²SCAN": -13.0, "LDA": -13.5, "PBE0": -12.9, "ωB97M-V": -13.0, "Hartree–Fock": -12.0}, {"member": "Re", "r²SCAN": -12.3, "LDA": -12.8, "PBE0": -12.2, "ωB97M-V": -12.1, "Hartree–Fock": -11.3, "CCSD(T)": -11.9}, {"member": "Os", "r²SCAN": -11.7, "LDA": -12.2, "PBE0": -11.7, "ωB97M-V": -11.6, "Hartree–Fock": -11.0, "MP2": -11.7, "CCSD(T)": -11.4}, {"member": "Ir", "r²SCAN": -10.9, "LDA": -11.4, "PBE0": -10.9, "ωB97M-V": -10.9, "Hartree–Fock": -10.3, "MP2": -10.9, "CCSD(T)": -10.8}, {"member": "Pt", "r²SCAN": -9.0, "LDA": -9.4, "PBE0": -8.9, "ωB97M-V": -8.8, "Hartree–Fock": -8.4, "MP2": -8.9, "CCSD(T)": -8.8}, {"member": "Au", "r²SCAN": -6.3, "LDA": -6.7, "PBE0": -6.2, "ωB97M-V": -6.0, "Hartree–Fock": -5.5, "MP2": -6.1, "CCSD(T)": -6.0}, {"member": "Hg", "r²SCAN": -3.9, "LDA": -4.3, "PBE0": -3.8, "ωB97M-V": -3.7, "Hartree–Fock": -3.3, "MP2": -3.8, "CCSD(T)": -3.6}, {"member": "Tl", "r²SCAN": -3.6, "LDA": -4.0, "PBE0": -3.6, "ωB97M-V": -3.5, "Hartree–Fock": -3.0, "MP2": -3.6, "CCSD(T)": -3.4}, {"member": "Bi", "r²SCAN": -2.4, "LDA": -3.1, "PBE0": -2.6, "ωB97M-V": -2.5, "Hartree–Fock": -1.8, "MP2": -2.6, "CCSD(T)": -2.5}], "agreement": {"margin": 0.5, "all methods but Hartree–Fock": {"on_each_member's_sign": {"agree": 62, "disagree": 0, "too_close_to_tell": 5}, "on_each_pair's_order": {"agree": 2073, "disagree": 3, "too_close_to_tell": 135}}, "all methods": {"on_each_member's_sign": {"agree": 61, "disagree": 1, "too_close_to_tell": 5}, "on_each_pair's_order": {"agree": 2050, "disagree": 15, "too_close_to_tell": 146}}, "LDA against r²SCAN": {"on_each_member's_sign": {"agree": 62, "disagree": 0, "too_close_to_tell": 5}, "on_each_pair's_order": {"agree": 2099, "disagree": 0, "too_close_to_tell": 112}, "mean_difference": -0.57, "mean_absolute_difference_as_percent_of_the_mean_size": 9.1, "mean_absolute_difference_in_changes_between_members_as_percent_of_their_mean_size": 3.3}, "PBE0 against r²SCAN": {"on_each_member's_sign": {"agree": 63, "disagree": 0, "too_close_to_tell": 4}, "on_each_pair's_order": {"agree": 2112, "disagree": 0, "too_close_to_tell": 99}, "mean_difference": 0.0313, "mean_absolute_difference_as_percent_of_the_mean_size": 1.6, "mean_absolute_difference_in_changes_between_members_as_percent_of_their_mean_size": 1.8}, "ωB97M-V against r²SCAN": {"on_each_member's_sign": {"agree": 63, "disagree": 0, "too_close_to_tell": 4}, "on_each_pair's_order": {"agree": 2104, "disagree": 0, "too_close_to_tell": 107}, "mean_difference": 0.148, "mean_absolute_difference_as_percent_of_the_mean_size": 3.0, "mean_absolute_difference_in_changes_between_members_as_percent_of_their_mean_size": 2.7}, "CCSD(T) against r²SCAN": {"on_each_member's_sign": {"agree": 60, "disagree": 0, "too_close_to_tell": 4}, "on_each_pair's_order": {"agree": 1912, "disagree": 1, "too_close_to_tell": 103}, "mean_difference": 0.252, "mean_absolute_difference_as_percent_of_the_mean_size": 4.3, "mean_absolute_difference_in_changes_between_members_as_percent_of_their_mean_size": 4.2}, "MP2 against r²SCAN": {"on_each_member's_sign": {"agree": 59, "disagree": 0, "too_close_to_tell": 4}, "on_each_pair's_order": {"agree": 1856, "disagree": 0, "too_close_to_tell": 97}, "mean_difference": 0.0254, "mean_absolute_difference_as_percent_of_the_mean_size": 4.1, "mean_absolute_difference_in_changes_between_members_as_percent_of_their_mean_size": 5.0}, "Hartree–Fock against r²SCAN": {"on_each_member's_sign": {"agree": 62, "disagree": 0, "too_close_to_tell": 5}, "on_each_pair's_order": {"agree": 2078, "disagree": 9, "too_close_to_tell": 124}, "mean_difference": 1.01, "mean_absolute_difference_as_percent_of_the_mean_size": 16.0, "mean_absolute_difference_in_changes_between_members_as_percent_of_their_mean_size": 8.3}}}, {"quantity": "the closest approach at 1000 eV, in Å", "methods_and_checks": [{"for": ["Li", "Be", "B", "N", "O", "F", "Ne", "Na", "Mg", "Al", "Si", "P", "S", "Cl", "Ar", "K", "Ca", "Sc", "Ti", "V", "Cr", "Mn", "Fe", "Co", "Ni", "Cu", "Zn", "Ga", "Ge", "As", "Se", "Br", "Kr", "Rb", "Sr", "Y", "Zr", "Nb", "Mo", "Ru", "Rh", "Pd", "Ag", "Cd", "In", "Sn", "Sb", "Te", "Xe", "Cs", "Ba", "La", "Lu", "Hf", "Ta", "W", "Re", "Os", "Ir", "Pt", "Au", "Hg", "Tl", "Bi"], "about": "All-electron calculations in PySCF, spin-unrestricted, with scalar relativity (spin-free X2C), Gaussian nuclei, density fitting and no spin–orbit coupling. The basis is Dyall's uncontracted all-electron triple-zeta one, to which we added even-tempered diffuse functions, and d and f functions in its gaps. It has no counterpoise correction. Of the functionals, r²SCAN is the main one, and only ωB97M-V has a term for dispersion. At each distance r²SCAN searched the spins and the numbers of filled σ, π, δ and φ orbitals, in the like double-zeta basis, with real orbitals and the symmetry C2v. It moved one electron at a time, tried the neighbouring distances' configurations and orbitals, and tried opposite spins on the two atoms. The other methods ranked up to twelve of its configurations within 2 eV of its lowest, in that basis. Its own lowest few and each of theirs were then run in the triple-zeta basis, where each method gives its lowest. They all start from r²SCAN's orbitals, so they can miss a state that it puts higher or lacks, as where Hartree–Fock would part the two spins further, or slide into another of the same symmetry. No solution's stability was tested, so one may be a saddle point, and too high. For each free atom, up to eight within 2 eV were run in every method. A d-block atom was also run from every high-spin filling of its s and d orbitals, and of their hybrids. Under about 100 eV, Hartree–Fock then made a like search of its own for the pair, and gives the lower of its two results. MP2 and CCSD(T) weren't run on that search's states. The turning point of a head-on collision with that energy in the centre-of-mass frame, by interpolating each method's energies. MP2 and CCSD(T) freeze the inner shells of heavy pairs. Hartree–Fock has no correlation, so it's also tallied apart. Pairs of noble gases missed our check against 26 curves of 14 pairs, which were fitted to the scattering of fast beams between 1954 and 1974, and mostly come from one review (Leonas, Sov. Phys. Usp. 15, 266 (1973)). At the middles of those curves, from 0.4 to 78 eV, r²SCAN's closest approach is off by a mean 5.4% (the mark was 5%, the signed mean is +3.7% and the worst 13%), CCSD(T)'s by 5.4% and the ZBL formula's by 9.7%. In its changes between pairs, of a mean 0.61 Å, r²SCAN is off by 21% (the mark was a third), with the right sign in 219 of the 222 over 0.1 Å. Other pairs are unchecked."}, {"for": ["Tc"], "about": "All-electron calculations in PySCF, spin-unrestricted, with scalar relativity (spin-free X2C), Gaussian nuclei, density fitting and no spin–orbit coupling. The basis is Dyall's uncontracted all-electron triple-zeta one, to which we added even-tempered diffuse functions, and d and f functions in its gaps. It has no counterpoise correction. Of the functionals, r²SCAN is the main one, and only ωB97M-V has a term for dispersion. At each distance r²SCAN searched the spins and the numbers of filled σ, π, δ and φ orbitals, in the like double-zeta basis, with real orbitals and the symmetry C2v. It moved one electron at a time, tried the neighbouring distances' configurations and orbitals, and tried opposite spins on the two atoms. The other methods ranked up to twelve of its configurations within 2 eV of its lowest, in that basis. Its own lowest few and each of theirs were then run in the triple-zeta basis, where each method gives its lowest. They all start from r²SCAN's orbitals, so they can miss a state that it puts higher or lacks, as where Hartree–Fock would part the two spins further, or slide into another of the same symmetry. No solution's stability was tested, so one may be a saddle point, and too high. For each free atom, up to eight within 2 eV were run in every method. A d-block atom was also run from every high-spin filling of its s and d orbitals, and of their hybrids. Under about 100 eV, Hartree–Fock then made a like search of its own for the pair, and gives the lower of its two results. MP2 and CCSD(T) weren't run on that search's states. Since r²SCAN doesn't keep Tc's d⁵s², every method, with MP2 and CCSD(T), was also run under about 15 eV from the free atoms' Hartree–Fock orbitals, with Tc in that state and any spins opposed, and gives its lowest result. The turning point of a head-on collision with that energy in the centre-of-mass frame, by interpolating each method's energies. MP2 and CCSD(T) freeze the inner shells of heavy pairs. Hartree–Fock has no correlation, so it's also tallied apart. Pairs of noble gases missed our check against 26 curves of 14 pairs, which were fitted to the scattering of fast beams between 1954 and 1974, and mostly come from one review (Leonas, Sov. Phys. Usp. 15, 266 (1973)). At the middles of those curves, from 0.4 to 78 eV, r²SCAN's closest approach is off by a mean 5.4% (the mark was 5%, the signed mean is +3.7% and the worst 13%), CCSD(T)'s by 5.4% and the ZBL formula's by 9.7%. In its changes between pairs, of a mean 0.61 Å, r²SCAN is off by 21% (the mark was a third), with the right sign in 219 of the 222 over 0.1 Å. Other pairs are unchecked."}], "members": [{"member": "Li", "r²SCAN": 0.086, "LDA": 0.086, "PBE0": 0.086, "ωB97M-V": 0.086, "Hartree–Fock": 0.086, "MP2": 0.086, "CCSD(T)": 0.086}, {"member": "Be", "r²SCAN": 0.127, "LDA": 0.126, "PBE0": 0.127, "ωB97M-V": 0.127, "Hartree–Fock": 0.127, "MP2": 0.127, "CCSD(T)": 0.127}, {"member": "B", "r²SCAN": 0.162, "LDA": 0.162, "PBE0": 0.162, "ωB97M-V": 0.162, "Hartree–Fock": 0.163, "MP2": 0.162, "CCSD(T)": 0.162}, {"member": "N", "r²SCAN": 0.219, "LDA": 0.218, "PBE0": 0.219, "ωB97M-V": 0.219, "Hartree–Fock": 0.219, "MP2": 0.219, "CCSD(T)": 0.219}, {"member": "O", "r²SCAN": 0.249, "LDA": 0.249, "PBE0": 0.249, "ωB97M-V": 0.249, "Hartree–Fock": 0.249, "MP2": 0.249, "CCSD(T)": 0.249}, {"member": "F", "r²SCAN": 0.28, "LDA": 0.28, "PBE0": 0.28, "ωB97M-V": 0.28, "Hartree–Fock": 0.28, "MP2": 0.28, "CCSD(T)": 0.28}, {"member": "Ne", "r²SCAN": 0.308, "LDA": 0.307, "PBE0": 0.308, "ωB97M-V": 0.308, "Hartree–Fock": 0.308, "MP2": 0.308, "CCSD(T)": 0.308}, {"member": "Na", "r²SCAN": 0.327, "LDA": 0.327, "PBE0": 0.327, "ωB97M-V": 0.328, "Hartree–Fock": 0.328, "MP2": 0.328, "CCSD(T)": 0.328}, {"member": "Mg", "r²SCAN": 0.346, "LDA": 0.345, "PBE0": 0.346, "ωB97M-V": 0.346, "Hartree–Fock": 0.346, "MP2": 0.346, "CCSD(T)": 0.346}, {"member": "Al", "r²SCAN": 0.367, "LDA": 0.366, "PBE0": 0.367, "ωB97M-V": 0.367, "Hartree–Fock": 0.367, "MP2": 0.367, "CCSD(T)": 0.367}, {"member": "Si", "r²SCAN": 0.392, "LDA": 0.391, "PBE0": 0.392, "ωB97M-V": 0.392, "Hartree–Fock": 0.393, "MP2": 0.392, "CCSD(T)": 0.392}, {"member": "P", "r²SCAN": 0.417, "LDA": 0.416, "PBE0": 0.417, "ωB97M-V": 0.417, "Hartree–Fock": 0.418, "MP2": 0.417, "CCSD(T)": 0.417}, {"member": "S", "r²SCAN": 0.429, "LDA": 0.427, "PBE0": 0.428, "ωB97M-V": 0.429, "Hartree–Fock": 0.43, "MP2": 0.429, "CCSD(T)": 0.429}, {"member": "Cl", "r²SCAN": 0.44, "LDA": 0.439, "PBE0": 0.44, "ωB97M-V": 0.44, "Hartree–Fock": 0.441, "MP2": 0.44, "CCSD(T)": 0.44}, {"member": "Ar", "r²SCAN": 0.455, "LDA": 0.454, "PBE0": 0.455, "ωB97M-V": 0.456, "Hartree–Fock": 0.456, "MP2": 0.456, "CCSD(T)": 0.456}, {"member": "K", "r²SCAN": 0.469, "LDA": 0.467, "PBE0": 0.469, "ωB97M-V": 0.469, "Hartree–Fock": 0.47, "MP2": 0.469, "CCSD(T)": 0.469}, {"member": "Ca", "r²SCAN": 0.478, "LDA": 0.476, "PBE0": 0.478, "ωB97M-V": 0.478, "Hartree–Fock": 0.479, "MP2": 0.478, "CCSD(T)": 0.478}, {"member": "Sc", "r²SCAN": 0.483, "LDA": 0.481, "PBE0": 0.483, "ωB97M-V": 0.483, "Hartree–Fock": 0.484, "MP2": 0.483, "CCSD(T)": 0.483}, {"member": "Ti", "r²SCAN": 0.49, "LDA": 0.488, "PBE0": 0.489, "ωB97M-V": 0.49, "Hartree–Fock": 0.491, "MP2": 0.49, "CCSD(T)": 0.49}, {"member": "V", "r²SCAN": 0.5, "LDA": 0.499, "PBE0": 0.5, "ωB97M-V": 0.5, "Hartree–Fock": 0.501, "MP2": 0.5, "CCSD(T)": 0.5}, {"member": "Cr", "r²SCAN": 0.507, "LDA": 0.506, "PBE0": 0.507, "ωB97M-V": 0.507, "Hartree–Fock": 0.508, "MP2": 0.507, "CCSD(T)": 0.507}, {"member": "Mn", "r²SCAN": 0.51, "LDA": 0.509, "PBE0": 0.51, "ωB97M-V": 0.51, "Hartree–Fock": 0.511, "MP2": 0.51, "CCSD(T)": 0.51}, {"member": "Fe", "r²SCAN": 0.514, "LDA": 0.513, "PBE0": 0.514, "ωB97M-V": 0.515, "Hartree–Fock": 0.515, "MP2": 0.514, "CCSD(T)": 0.514}, {"member": "Co", "r²SCAN": 0.52, "LDA": 0.519, "PBE0": 0.52, "ωB97M-V": 0.52, "Hartree–Fock": 0.52, "MP2": 0.52, "CCSD(T)": 0.52}, {"member": "Ni", "r²SCAN": 0.527, "LDA": 0.526, "PBE0": 0.526, "ωB97M-V": 0.527, "Hartree–Fock": 0.526, "MP2": 0.527, "CCSD(T)": 0.526}, {"member": "Cu", "r²SCAN": 0.537, "LDA": 0.536, "PBE0": 0.537, "ωB97M-V": 0.537, "Hartree–Fock": 0.536}, {"member": "Zn", "r²SCAN": 0.554, "LDA": 0.554, "PBE0": 0.554, "ωB97M-V": 0.554, "Hartree–Fock": 0.554}, {"member": "Ga", "r²SCAN": 0.568, "LDA": 0.567, "PBE0": 0.568, "ωB97M-V": 0.569, "Hartree–Fock": 0.569}, {"member": "Ge", "r²SCAN": 0.581, "LDA": 0.58, "PBE0": 0.581, "ωB97M-V": 0.581, "Hartree–Fock": 0.582}, {"member": "As", "r²SCAN": 0.595, "LDA": 0.594, "PBE0": 0.595, "ωB97M-V": 0.596, "Hartree–Fock": 0.596}, {"member": "Se", "r²SCAN": 0.608, "LDA": 0.607, "PBE0": 0.608, "ωB97M-V": 0.609, "Hartree–Fock": 0.609}, {"member": "Br", "r²SCAN": 0.616, "LDA": 0.615, "PBE0": 0.616, "ωB97M-V": 0.616, "Hartree–Fock": 0.617, "MP2": 0.615, "CCSD(T)": 0.615}, {"member": "Kr", "r²SCAN": 0.624, "LDA": 0.623, "PBE0": 0.624, "ωB97M-V": 0.624, "Hartree–Fock": 0.625, "MP2": 0.623, "CCSD(T)": 0.624}, {"member": "Rb", "r²SCAN": 0.63, "LDA": 0.629, "PBE0": 0.63, "ωB97M-V": 0.63, "Hartree–Fock": 0.631, "MP2": 0.63, "CCSD(T)": 0.63}, {"member": "Sr", "r²SCAN": 0.636, "LDA": 0.635, "PBE0": 0.636, "ωB97M-V": 0.637, "Hartree–Fock": 0.638, "MP2": 0.637, "CCSD(T)": 0.637}, {"member": "Y", "r²SCAN": 0.644, "LDA": 0.643, "PBE0": 0.644, "ωB97M-V": 0.644, "Hartree–Fock": 0.645, "MP2": 0.644, "CCSD(T)": 0.644}, {"member": "Zr", "r²SCAN": 0.652, "LDA": 0.65, "PBE0": 0.652, "ωB97M-V": 0.652, "Hartree–Fock": 0.653, "MP2": 0.652, "CCSD(T)": 0.652}, {"member": "Nb", "r²SCAN": 0.661, "LDA": 0.659, "PBE0": 0.661, "ωB97M-V": 0.661, "Hartree–Fock": 0.663, "MP2": 0.661, "CCSD(T)": 0.661}, {"member": "Mo", "r²SCAN": 0.671, "LDA": 0.669, "PBE0": 0.67, "ωB97M-V": 0.67, "Hartree–Fock": 0.672, "MP2": 0.671, "CCSD(T)": 0.671}, {"member": "Tc", "r²SCAN": 0.679, "LDA": 0.677, "PBE0": 0.679, "ωB97M-V": 0.679, "Hartree–Fock": 0.68, "MP2": 0.679, "CCSD(T)": 0.679}, {"member": "Ru", "r²SCAN": 0.686, "LDA": 0.685, "PBE0": 0.686, "ωB97M-V": 0.686, "Hartree–Fock": 0.687, "MP2": 0.686, "CCSD(T)": 0.687}, {"member": "Rh", "r²SCAN": 0.692, "LDA": 0.691, "PBE0": 0.692, "ωB97M-V": 0.692, "Hartree–Fock": 0.694, "MP2": 0.693, "CCSD(T)": 0.693}, {"member": "Pd", "r²SCAN": 0.698, "LDA": 0.697, "PBE0": 0.698, "ωB97M-V": 0.699, "Hartree–Fock": 0.699, "MP2": 0.699, "CCSD(T)": 0.699}, {"member": "Ag", "r²SCAN": 0.705, "LDA": 0.703, "PBE0": 0.705, "ωB97M-V": 0.705, "Hartree–Fock": 0.706}, {"member": "Cd", "r²SCAN": 0.714, "LDA": 0.712, "PBE0": 0.713, "ωB97M-V": 0.714, "Hartree–Fock": 0.715}, {"member": "In", "r²SCAN": 0.721, "LDA": 0.719, "PBE0": 0.721, "ωB97M-V": 0.721, "Hartree–Fock": 0.723}, {"member": "Sn", "r²SCAN": 0.728, "LDA": 0.726, "PBE0": 0.728, "ωB97M-V": 0.729, "Hartree–Fock": 0.731}, {"member": "Sb", "r²SCAN": 0.736, "LDA": 0.734, "PBE0": 0.736, "ωB97M-V": 0.737, "Hartree–Fock": 0.74}, {"member": "Te", "r²SCAN": 0.744, "LDA": 0.741, "PBE0": 0.744, "ωB97M-V": 0.744, "Hartree–Fock": 0.748}, {"member": "Xe", "r²SCAN": 0.756, "LDA": 0.753, "PBE0": 0.756, "ωB97M-V": 0.757, "Hartree–Fock": 0.761}, {"member": "Cs", "r²SCAN": 0.756, "LDA": 0.754, "PBE0": 0.756, "ωB97M-V": 0.757, "Hartree–Fock": 0.762}, {"member": "Ba", "r²SCAN": 0.753, "LDA": 0.751, "PBE0": 0.753, "ωB97M-V": 0.754, "Hartree–Fock": 0.759}, {"member": "La", "r²SCAN": 0.746, "LDA": 0.744, "PBE0": 0.747, "ωB97M-V": 0.747, "Hartree–Fock": 0.753}, {"member": "Lu", "r²SCAN": 0.745, "LDA": 0.744, "PBE0": 0.745, "ωB97M-V": 0.745, "Hartree–Fock": 0.744}, {"member": "Hf", "r²SCAN": 0.747, "LDA": 0.746, "PBE0": 0.747, "ωB97M-V": 0.748, "Hartree–Fock": 0.747}, {"member": "Ta", "r²SCAN": 0.75, "LDA": 0.749, "PBE0": 0.75, "ωB97M-V": 0.751, "Hartree–Fock": 0.751}, {"member": "W", "r²SCAN": 0.756, "LDA": 0.754, "PBE0": 0.755, "ωB97M-V": 0.755, "Hartree–Fock": 0.756}, {"member": "Re", "r²SCAN": 0.761, "LDA": 0.76, "PBE0": 0.761, "ωB97M-V": 0.762, "Hartree–Fock": 0.762}, {"member": "Os", "r²SCAN": 0.768, "LDA": 0.767, "PBE0": 0.768, "ωB97M-V": 0.768, "Hartree–Fock": 0.768}, {"member": "Ir", "r²SCAN": 0.775, "LDA": 0.774, "PBE0": 0.775, "ωB97M-V": 0.775, "Hartree–Fock": 0.775}, {"member": "Pt", "r²SCAN": 0.783, "LDA": 0.781, "PBE0": 0.782, "ωB97M-V": 0.783, "Hartree–Fock": 0.783}, {"member": "Au", "r²SCAN": 0.792, "LDA": 0.791, "PBE0": 0.792, "ωB97M-V": 0.792, "Hartree–Fock": 0.793}, {"member": "Hg", "r²SCAN": 0.804, "LDA": 0.803, "PBE0": 0.804, "ωB97M-V": 0.804, "Hartree–Fock": 0.805}, {"member": "Tl", "r²SCAN": 0.814, "LDA": 0.812, "PBE0": 0.814, "ωB97M-V": 0.814, "Hartree–Fock": 0.815}, {"member": "Bi", "r²SCAN": 0.835, "LDA": 0.833, "PBE0": 0.835, "ωB97M-V": 0.835, "Hartree–Fock": 0.838}], "agreement": {"margin": 0.005, "all methods but Hartree–Fock": {"on_each_member's_sign": {"agree": 65, "disagree": 0}, "on_each_pair's_order": {"agree": 2053, "disagree": 0, "too_close_to_tell": 27}}, "all methods": {"on_each_member's_sign": {"agree": 65, "disagree": 0}, "on_each_pair's_order": {"agree": 2048, "disagree": 0, "too_close_to_tell": 32}}, "LDA against r²SCAN": {"on_each_member's_sign": {"agree": 65, "disagree": 0}, "on_each_pair's_order": {"agree": 2054, "disagree": 0, "too_close_to_tell": 26}, "mean_difference": -0.00129, "mean_absolute_difference_as_percent_of_the_mean_size": 0.2, "mean_absolute_difference_in_changes_between_members_as_percent_of_their_mean_size": 0.3}, "PBE0 against r²SCAN": {"on_each_member's_sign": {"agree": 65, "disagree": 0}, "on_each_pair's_order": {"agree": 2057, "disagree": 0, "too_close_to_tell": 23}, "mean_difference": -9.23e-05, "mean_absolute_difference_as_percent_of_the_mean_size": 0.0, "mean_absolute_difference_in_changes_between_members_as_percent_of_their_mean_size": 0.1}, "ωB97M-V against r²SCAN": {"on_each_member's_sign": {"agree": 65, "disagree": 0}, "on_each_pair's_order": {"agree": 2056, "disagree": 0, "too_close_to_tell": 24}, "mean_difference": 0.000231, "mean_absolute_difference_as_percent_of_the_mean_size": 0.1, "mean_absolute_difference_in_changes_between_members_as_percent_of_their_mean_size": 0.2}, "MP2 against r²SCAN": {"on_each_member's_sign": {"agree": 37, "disagree": 0}, "on_each_pair's_order": {"agree": 663, "disagree": 0, "too_close_to_tell": 3}, "mean_difference": 8.11e-05, "mean_absolute_difference_as_percent_of_the_mean_size": 0.0, "mean_absolute_difference_in_changes_between_members_as_percent_of_their_mean_size": 0.2}, "CCSD(T) against r²SCAN": {"on_each_member's_sign": {"agree": 37, "disagree": 0}, "on_each_pair's_order": {"agree": 663, "disagree": 0, "too_close_to_tell": 3}, "mean_difference": 0.000108, "mean_absolute_difference_as_percent_of_the_mean_size": 0.0, "mean_absolute_difference_in_changes_between_members_as_percent_of_their_mean_size": 0.2}, "Hartree–Fock against r²SCAN": {"on_each_member's_sign": {"agree": 65, "disagree": 0}, "on_each_pair's_order": {"agree": 2051, "disagree": 0, "too_close_to_tell": 29}, "mean_difference": 0.0012, "mean_absolute_difference_as_percent_of_the_mean_size": 0.2, "mean_absolute_difference_in_changes_between_members_as_percent_of_their_mean_size": 0.7}}}]}